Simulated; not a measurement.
{"formula": "MgPd14Pt", "space_group": "P4/mmm", "property": "relaxed structure and formation energy", "method": {"name": "r²SCAN", "program": "dft", "known_error": "On alloys and other crystals with few anions or none in our tests, it missed measured formation enthalpies by 0.05 eV per atom and volumes by 1.5% on average. Its competing phases and elements may have used any of our builds. Put on one zero, their energies agreed within 0.13 meV per atom in nine of ten, but about one magnetic run in fifty ended in another state."}, "notes": ["A learned potential took the relaxation's first steps, and DFT finished it. No distortion of lower symmetry was looked for, except any that an order of spins or orbitals brings, so the crystal may be unstable against one.", "The values with spin–orbit coupling rest on a further run, with no atom moved and the spins started along c. All the others leave it out.", "The hull is built from a list of measured and predicted phases of these elements, in the same method. Most of those were relaxed by a learned potential and then loosely by DFT, which in a few left the potential's cell as it was.", "In our tests the cohesive energies of 22 transition metals missed by 0.4 eV per atom on average, and a compound carries its elements' errors in proportion.", "The states at the Fermi level are averaged over about 0.1 eV.", "A label such as Pd1 counts that element's sites, in the structure's order.", "The formation energy is relative to hcp Mg, fcc Pd (ferromagnetic in r²SCAN, unlike the real metal; the moments lower that metal by about 10 meV per Pd atom) and fcc Pt.", "Our list of phases has no other structure of this formula, so none was compared.", "The magnetic orders were compared without spin–orbit coupling, which is strong on Pt, and can change which is lowest."], "caution": "Some of these results are doubtful; see the notes after them.", "structure": {"cell": {"a": 5.52, "c": 7.879}, "sites": [["Mg", "1a", 0, 0, 0], ["Pd", "1b", 0, 0, 0.5], ["Pd", "1d", 0.5, 0.5, 0.5], ["Pd", "2e", 0, 0.5, 0.5], ["Pd", "2f", 0, 0.5, 0], ["Pd", "8r", 0.2499, 0.2499, 0.2489], ["Pt", "1c", 0.5, 0.5, 0]], "relaxed_in": "r²SCAN", "before_relaxation": {"source": "a calculated one from the Alexandria database", "space_group": "P4/mmm", "cell": {"a": 5.562, "c": 7.974}, "sites": [["Mg", "1a", 0, 0, 0], ["Pd", "1b", 0, 0, 0.5], ["Pd", "1d", 0.5, 0.5, 0.5], ["Pd", "2e", 0, 0.5, 0.5], ["Pd", "2f", 0, 0.5, 0], ["Pd", "8r", 0.2499, 0.2499, 0.2487], ["Pt", "1c", 0.5, 0.5, 0]]}}, "values": {"formation_energy_eV_per_atom": -0.137, "energy_above_hull_meV_per_atom": 9, "cohesive_energy_eV_per_atom": 4.19, "band_gap_eV": 0.0, "states_at_fermi_level_per_eV_per_atom": 1.22, "unenhanced_sommerfeld_coefficient_mJ_per_K2_per_mol_of_atoms": 2.88, "density_g_per_cm3": 11.82, "volume_Å3_per_atom": 15.0, "magnetic_order": "ferromagnetic", "kind_of_order_is_decided_in_this_method": true, "net_moment_μB_per_formula_unit": 4.77, "formation_energy_with_spin_orbit_eV_per_atom": -0.138, "band_gap_with_spin_orbit_eV": 0.0, "states_at_fermi_level_with_spin_orbit_per_eV_per_atom": 1.32, "dimensions_of_bonding": 3, "is_polar": false, "nearest_neighbours_Å": {"Mg–Pd": 2.76, "Pd–Pd": 2.76, "Pd–Pt": 2.76}, "neighbours": {"Mg": "12 Pd (4 at 2.76 and 8 at 2.77 Å) [cuboctahedron]", "Pd1, Pd2 and Pd3": "12 Pd at 2.76 to 2.78 Å [cuboctahedron]", "Pd4": "2 Mg at 2.76 Å, 2 Pt at 2.76 Å and 8 Pd at 2.77 Å [cuboctahedron]", "Pd5": "10 Pd (4 at 2.76, 2 at 2.77 and 4 at 2.78 Å), 1 Mg at 2.77 Å and 1 Pt at 2.77 Å [cuboctahedron]", "Pt": "12 Pd (4 at 2.76 and 8 at 2.77 Å) [cuboctahedron]"}, "shortest_distances_of_other_pairs_Å": {"Mg–Pt": 3.9}, "lowest_mixture_of_other_formulas": [{"formula": "MgPd6Pt", "space_group": "Fm-3m", "share_of_atoms": 0.5, "formation_energy_eV_per_atom": -0.291, "structure_is_by_analogy": true}, {"formula": "Pd", "share_of_atoms": 0.5}], "energy_above_that_mixture_meV_per_atom": 9}, "notes_on_the_results": {"notes": ["The relaxed crystal is itself among the listed phases, one from Alexandria.", "DFT often gives a metal weak moments that the real one lacks, so this one's may not be real."]}, "run_times": {"relaxation_and_ground_state": ["The learned potential PET-MAD, first guess at the structure, which DFT may not use (16 atoms): 11 s on 4 vCPUs (AMD EPYC).", "r²SCAN single point, 14 runs (16 atoms): from 19 s (150 k-points, light settings) to 1.7 min (150 k-points, spin-polarised, light settings) on 4 vCPUs (Intel Xeon), summing to 11 min.", "r²SCAN single point, 2 runs (16 atoms, 864 k-points): 27 s (spin-polarised) and 29 s on 16 vCPUs.", "r²SCAN relaxation, 2 runs (16 atoms): 22 s (864 k-points, 5 steps) and 31 s (150 k-points, spin-polarised, 4 steps) on 16 vCPUs.", "r²SCAN single point with band energies (16 atoms, 864 k-points, bands at 100 k-points, spin-polarised): 77 s on 16 vCPUs (Intel Xeon).", "r²SCAN single point with density of states (16 atoms, 72 k-points, 576-point k-mesh for the density of states, spin-polarised): 13 s on 16 vCPUs (AMD EPYC).", "r²SCAN+SOC single point with density of states (16 atoms, 72 k-points, 576-point k-mesh for the density of states): 92 s on 16 vCPUs (Intel Xeon).", "Together these used 2.0 vCPU-hours."]}}